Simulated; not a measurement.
{"property": "capture of carriers at a defect's level", "host": "Hf₀.₅Zr₀.₅O₂ in hafnia's polar orthorhombic form, with Hf and Zr in alternate (001) planes", "formula": "HfZrO4", "space_group": "Pc", "defect": "W on a site of Hf next to an interstitial H", "symbol": "W_Hf–H_i", "level": "(0/-1)", "method": "Every value is calculated by DFT, and not measured, in our plane-wave PAW DFT code. Each is under its method's name: the screened hybrid HSE06; DD-r²SCAN, which is r²SCAN with a share of 1/ε∞ = 0.205 of unscreened exact exchange; the middle-range hybrid HISS; or plain r²SCAN, whose gap is too narrow. The cell has 144 sites, on r²SCAN's lattice, with one mean-value k-point and smooth cutoffs centred on 510 eV (HSE06 and HISS) and 540 eV (DD-r²SCAN and r²SCAN). Each charge's start came from a search of many sites, shapes and spins in r²SCAN and HSE06, on an earlier build. HSE06 relaxed those starts. To find two states that a downhill path joins, one charge's structure is then given the other charge and relaxed. Each method relaxed both states at those spins, and followed each along the line through the minima, with closed shells kept unpolarised. Lower electronic states were searched for at both minima's structures, and not at the other points. The points take a looser SCF tolerance than the default, which moved a test's energy by under 0.2 meV. Where the carrier leaves its orbital on the defect, the difference of the two curves is extended as a straight line. Levels have Kumagai and Oba's correction (Phys. Rev. B 89, 195205), and count from that method's own band edges. The ions beyond the cell are added, as a second vibration that a point charge displaces, to the relaxation energies, Huang–Rhys factors, light, barriers and cross-sections. Cross-sections follow Alkauskas, Yan and Van de Walle (Phys. Rev. B 90, 075202), on each method's anharmonic curves. All take HSE06's electron–phonon coupling with the bands within 26 meV of the edge, uncorrected for the cell's charge, and a point charge's Sommerfeld factor at HSE06's harmonic mean mass. That analysis is by our own code. There is no spin–orbit coupling, dispersion term, vibrational entropy or narrowing of the gap by vibrations.", "lab_check": {"result": "This kind missed most of the marks that were set before it was compared with measurements. Only its levels passed. The figures are HSE06's, mostly for Si, Ge and GaN, and no gate oxide or silicon nitride was checked.", "levels": "Passed in HSE06 and DD-r²SCAN, and missed in the other two. 55 of 57 were found, and missed by 0.13 eV on average (10% of the gap), and by up to 0.67. DD-r²SCAN's missed by 0.13, HISS's by 0.18 and r²SCAN's by 0.28. Differences within a host missed by 0.14 eV, which is 90% of their mean size, though those over 0.2 eV had the right sign in 93% of pairs. The only three in oxides (Ga₂O₃ and ZnO) were all about 0.4 eV too shallow (34 to 71% of their depth). HSE06's gaps of GaN and AlN are 8% too narrow, and the other hybrids' 5 to 16% too wide. Oxides' gaps may be further off.", "relaxation_energies": "Missed. 20 were too large by 0.17 eV on average (53% of the measured mean), as an offset and not a factor, and the other hybrids' were larger still. In GaN about 0.07 eV of that comes from how the measured ones are defined. Changes within a host were good to 28%, and those over 0.1 eV had the right sign in 96% of pairs. Ten phonon energies were 37% too low, largely as they leave out the ions beyond the cell.", "light": "Missed. All 16 energies were too low, by 0.45 eV on average (17%; DD-r²SCAN's missed by 12% and HISS's by 11%) and by up to 1.3 in ZnO, though changes over 0.2 eV within a host all had the right sign. Ten widths in GaN were within 11% on average, but their order was unreliable.", "cross_sections": "Missed badly. 30 of 44 got a value. The 16 that release under three times their relaxation energy were off by a median factor of 10, and by up to 10⁵. The other 14 were off by a median factor of about 6,000, and by up to 10¹⁰ or more, nearly all too low, as were all 7 at attractive centres.", "barriers": "Missed. The cross-sections' own had a value for only 11, which missed by 0.02 eV on average, or as much as their size. Of the 16 classical barriers on the curves, 8 were under 0.1 eV, and the rest were 0.12 to 2.3 eV. So a high barrier or a small cross-section here doesn't show that the real capture is slow."}, "known_error": "A random sample, of 69 levels of 25 defects, was repeated in HSE06 in a cell about twice as large, at one k-point. In gaps over 2 eV the levels moved by 0.3% of the gap on average, the relaxation energies by 1.5% of their mean and the barriers by 5% of theirs. In narrower gaps those were 1.3%, 7% and 27%, the last mostly in a few cases. Cross-sections typically moved under twofold, but at worst by over 10⁵ (in Ge). By the later, fuller set of those repeats, about one in nine distances between the minima, and one in seven Huang–Rhys factors, moved by 10% or more. Searching 26 crossings in all coordinates changed their barriers by about 20% of their mean, and lowered 5 by over 0.1 eV. In a small cell, VASP's HSE06 repeated 172 sums of the two relaxation energies to 0.3% of their mean in the wider gaps, and to 0.5% in the narrower. In one more it ended in another electronic state, and was 55% higher. A barrier that rests on an extended curve is rough. Searching 61 defects again, with three times the random moves, found a lower state at 7 of their 183 stable charges (4%).", "definitions": "Q is the mass-weighted distance along the straight line from the higher charge's minimum (x = 0) to the lower's (x = 1). A charge's relaxation energy is its energy at the other's structure above its own minimum. Its phonon energy is from the cell's curvature along Q about that minimum, and its Huang–Rhys factor counts the phonons in its relaxation. A barrier on the curves is the least classical energy at which the two states meet, with the carrier at its band's edge. Tunnelling or a crossing off the line can make a real activation energy far lower, and a repulsive centre's field adds to it. Marcus's is (released − λ)²/4λ, for the mean relaxation energy λ, where the two are within twofold. A capture is inverted if it releases more than the final charge's relaxation energy. Light's energies are vertical ones, between the level and that band's edge. They're given where they lie in the gap and both charges keep the carrier on the defect, and don't show that it glows. A width is at half height, for a Gaussian. It takes one vibration along the line for all those in the cell, and so is narrower than they would give wherever soft and stiff ones both take part. A cross-section is for direct capture by many phonons alone, into one final structure, and is the coefficient over √(3kT/m), with the density-of-states mass. It leaves out capture through excited or hydrogen-like states, other vibrations, Auger capture and light, so a real one can be far larger. The carrier is taken to be in its band, though many oxides trap holes by themselves. A host's atom between the sites, with an empty site beside it, has sometimes just swung aside by about 1 Å, with its bonds whole. A small v is a vacancy.", "notes_with_values_in_HSE06_unless_they_name_another_method": ["In this host HSE06 traps a hole with no defect, about 0.35 eV from its band's edge. So a defect binds one only by as much as its level is deeper than that.", "Some of these results are doubtful; see the notes after them."], "band_gap_eV": {"HSE06": 5.62, "DD-r²SCAN": 6.33, "HISS": 6.49, "r²SCAN": 4.47}, "level_above_valence_band_eV": {"HSE06": 3.93, "DD-r²SCAN": 4.21, "HISS": 4.43, "r²SCAN": 3.23}, "distance_between_the_minima_u½Å": {"HSE06": 2.2, "DD-r²SCAN": 2.19, "HISS": 2.11, "r²SCAN": 2.19}, "longest_move_of_an_atom_Å": {"HSE06": 0.12, "DD-r²SCAN": 0.13, "HISS": 0.13, "r²SCAN": 0.13}, "part_of_each_relaxation_energy_from_ions_beyond_the_cell_eV": 0.29, "states": [{"charge": 0, "net_spin_μB": 1, "structure_in_HSE06": "One W lies 0.37 Å from a 7-fold site of Hf, with 1 H at 1.70 Å and 6 O at 1.91 to 2.18 Å. One H lies between the sites, with 1 W at 1.70 Å, 4 O at 1.97 to 2.30 Å and 1 Zr at 2.11 Å. Those two atoms are 1.70 Å apart. Of the host's other atoms, these have drawn together: O–Zr from 3.23 to 2.59 Å.", "relaxation_energy_eV": {"HSE06": 1.09, "DD-r²SCAN": 1.12, "HISS": 1.16, "r²SCAN": 1.01}, "phonon_energy_meV": {"HSE06": 39, "DD-r²SCAN": 41, "HISS": 43, "r²SCAN": 37}, "Huang_Rhys_factor": {"HSE06": 24.0, "DD-r²SCAN": 24.0, "HISS": 24.0, "r²SCAN": 23.0}}, {"charge": -1, "net_spin_μB": 2, "structure_in_HSE06": "One W lies 0.45 Å from a 7-fold site of Hf, with 1 H at 1.71 Å and 6 O at 2.05 to 2.20 Å. One H lies between the sites, with 1 W at 1.71 Å, 5 O at 2.02 to 2.36 Å and 1 Zr at 2.03 Å. Those two atoms are 1.71 Å apart. Of the host's other atoms, these have drawn together: O–Zr from 3.23 to 2.56 Å.", "relaxation_energy_eV": {"HSE06": 1.11, "DD-r²SCAN": 1.15, "HISS": 1.2, "r²SCAN": 0.99}, "phonon_energy_meV": {"HSE06": 37, "DD-r²SCAN": 38, "HISS": 41, "r²SCAN": 35}, "Huang_Rhys_factor": {"HSE06": 26.0, "DD-r²SCAN": 26.0, "HISS": 26.0, "r²SCAN": 23.0}}], "electron_capture": {"reaction": "W_Hf–H_i(0) + e⁻ → W_Hf–H_i(-1)", "centre": "neutral", "energy_released_eV": {"HSE06": 1.69, "DD-r²SCAN": 2.12, "HISS": 2.06, "r²SCAN": 1.24}, "barrier_rests_on_an_extended_curve_in": "r²SCAN", "barrier_on_the_curves_eV": {"HSE06": 0.08, "r²SCAN": 0.02}, "Marcus's_barrier_eV": {"HSE06": 0.08, "DD-r²SCAN": 0.21, "HISS": 0.17, "r²SCAN": 0.01}, "emitted_light_eV": {"HSE06": 0.58, "DD-r²SCAN": 0.97, "HISS": 0.86, "r²SCAN": 0.25}, "its_width_at_0_K_eV": {"DD-r²SCAN": 0.56, "HISS": 0.59}, "absorbed_light_that_frees_the_carrier_eV": {"HSE06": 2.77, "DD-r²SCAN": 3.24, "HISS": 3.22, "r²SCAN": 2.25}, "direct_multiphonon_cross_section_at_300_K_cm²": {"HSE06": 1.1e-15, "DD-r²SCAN": 4.9e-17, "HISS": 1.7e-16, "r²SCAN": 5.7e-15}, "its_range_among_the_hybrids_in_decades": 1.4, "in_HSE06": {"coupling_eV_per_u½Å": 0.024, "coupling_taken_at": "W_Hf–H_i(-1)", "Sommerfeld_factor_at_300_K": 1.0, "coefficient_at_300_K_cm³_per_s": 9.8e-09, "cross_section_cm²": {"150 K": 1.1e-15, "450 K": 1.3e-15}, "its_activation_energy_near_300_K_eV": 0.01}}, "hole_capture": {"reaction": "W_Hf–H_i(-1) + h⁺ → W_Hf–H_i(0)", "centre": "attractive", "energy_released_eV": {"HSE06": 3.93, "DD-r²SCAN": 4.21, "HISS": 4.43, "r²SCAN": 3.23}, "barrier_rests_on_an_extended_curve_in": "HSE06, DD-r²SCAN and HISS", "barrier_on_the_curves_eV": {"HSE06": "over 2.5", "DD-r²SCAN": "over 2.5", "HISS": "over 2.5"}, "Marcus's_barrier_eV": {"HSE06": 1.83, "DD-r²SCAN": 2.08, "HISS": 2.24, "r²SCAN": 1.24}, "emitted_light_eV": {"HSE06": 2.84, "DD-r²SCAN": 3.09, "HISS": 3.27, "r²SCAN": 2.22}, "its_width_at_0_K_eV": {"HSE06": 0.53, "DD-r²SCAN": 0.54, "HISS": 0.55, "r²SCAN": 0.51}, "absorbed_light_that_frees_the_carrier_eV": {"HSE06": 5.04, "DD-r²SCAN": 5.36, "HISS": 5.63, "r²SCAN": 4.22}, "doubts_on_the_cross_section": "In HSE06 the capture releases over three times its relaxation energy, where one vibration gives far too little, and other routes usually take over. An attractive centre often captures much faster through its hydrogen-like states.", "direct_multiphonon_cross_section_at_300_K_cm²": {"HSE06": "under 1e-24", "DD-r²SCAN": "under 1e-24", "HISS": "under 1e-24", "r²SCAN": "under 1e-24"}, "in_HSE06": {"coupling_eV_per_u½Å": 0.02, "coupling_taken_at": "W_Hf–H_i(0)", "Sommerfeld_factor_at_300_K": 9.0}}, "agreement_between_methods": {"the_level_lies": {"in the gap's upper half": "HSE06, DD-r²SCAN, HISS and r²SCAN"}, "the_lower_barrier_on_the_curves_is": {"the electron's": "HSE06, DD-r²SCAN, HISS and r²SCAN"}, "the_electron's_capture_is": {"inverted": "HSE06, DD-r²SCAN, HISS and r²SCAN"}, "the_hole's_capture_is": {"inverted": "HSE06, DD-r²SCAN, HISS and r²SCAN"}, "range_of_λ_among_the_hybrids_as_percent_of_its_mean": 7}, "atoms_in_HSE06": {"orbital_that_takes_the_carrier": "By Löwdin's projections at x = 0.5 and one k-point, which can make like atoms differ, it has 68% on W1 (mostly d) and 5% on O1 (mostly p), and 1% on the half of the atoms that is furthest from the defect.", "bonds_and_near_distances_that_change_most_Å_from_0_to_-1": ["O1–W1 1.914 → 2.103", "Zr2–O1 2.313 → 2.133", "O4–W1 2.027 → 2.143", "O11–Zr2 2.267 → 2.376", "O1–Hf3 2.246 → 2.142", "O10–W1 2.839 → 2.928"], "columns": "atom | place at x = 0, in Å from the defect's middle | move to x = 1, in Å | moments at x = 0 and 1, in μB | Bader charges likewise", "nearest_atoms": ["H1 | 0.83 0.05 0.16 | 0.07 0.03 0.07 | 0.00 0.01 | -0.34 -0.39", "W1 | -0.83 -0.05 -0.16 | 0.07 -0.02 0.05 | 0.78 1.52 | 2.67 2.31", "O1 | -1.97 1.31 -0.88 | -0.03 0.11 -0.05 | 0.01 0.05 | -1.29 -1.34", "O2 | 0.41 1.15 -1.42 | 0.01 -0.02 0.00 | 0.02 0.04 | -1.32 -1.34", "O3 | -0.68 0.74 1.64 | -0.02 0.04 0.11 | 0.05 0.08 | -1.29 -1.31", "O4 | -0.12 -1.39 -1.51 | 0.03 -0.08 -0.09 | 0.04 0.07 | -1.34 -1.37", "O5 | 0.05 -1.66 1.01 | 0.01 -0.02 -0.02 | 0.00 0.02 | -1.34 -1.34", "Zr1 | 1.18 -0.19 2.23 | -0.03 0.02 0.00 | 0.00 0.02 | 2.71 2.69", "O6 | -2.43 -1.09 0.84 | 0.00 -0.02 0.02 | 0.02 0.02 | -1.34 -1.36", "O8 | 2.76 -1.19 0.95 | 0.00 0.00 -0.01 | 0.00 0.00 | -1.39 -1.39", "Hf1 | 1.50 2.57 -0.34 | -0.01 -0.01 0.01 | 0.01 0.02 | 2.78 2.77", "O9 | 2.50 -1.15 -1.59 | 0.02 0.01 -0.01 | 0.00 0.00 | -1.39 -1.40", "Hf2 | 1.50 -2.52 -0.32 | -0.01 0.01 -0.03 | 0.00 0.01 | 2.78 2.77", "O10 | -2.85 -1.30 -1.72 | -0.01 -0.01 -0.01 | 0.01 0.01 | -1.34 -1.34", "Zr2 | -1.35 2.44 -2.81 | -0.03 -0.06 0.07 | 0.00 0.01 | 2.75 2.74", "Hf3 | -3.79 2.48 -0.28 | 0.04 0.00 -0.02 | 0.00 0.01 | 2.78 2.77", "O11 | 0.16 3.51 -4.11 | 0.01 0.02 -0.01 | 0.00 0.00 | -1.38 -1.38"]}, "curves_in_HSE06": {"columns": "x | Q in u½Å | the cell's energy in eV above its own minimum, of W_Hf–H_i(0) | of W_Hf–H_i(-1). Brackets mark a point that the curve leaves out, as one charge's electrons are changing their state there or before it, and a dash one that wasn't obtained.", "points": ["-1.49 | -3.29 | 2.635 | –", "-1.14 | -2.51 | 1.430 | –", "-0.78 | -1.72 | 0.625 | (2.304)", "-0.40 | -0.89 | 0.157 | 1.622", "0.00 | 0.00 | 0.000 | 0.825", "0.25 | 0.55 | 0.054 | 0.461", "0.50 | 1.10 | 0.211 | 0.204", "0.75 | 1.65 | 0.461 | 0.051", "1.00 | 2.20 | 0.799 | 0.000", "1.41 | 3.12 | 1.541 | 0.139", "1.86 | 4.10 | 2.592 | 0.602", "2.31 | 5.09 | 3.915 | 1.408", "2.77 | 6.10 | (5.578) | 2.614"]}, "host_crystal": {"primitive_cell_Å": ["0.0000 5.0511 0.0000", "-0.0077 0.0000 5.0781", "5.2654 0.0000 -0.0080"], "supercell_matrix": [[-2, 1, -1], [1, -2, -1], [-1, -2, 1]], "nearest_image_Å": 12.5, "means_over_directions_in_r²SCAN": {"optical_permittivity": 4.88, "static_permittivity": 23.6, "mean_longitudinal_optical_phonon_meV": 83}, "masses_of_one_band_and_valley_in_HSE06": {"electron": {"density_of_states": 1.8, "harmonic_mean": 1.8}, "hole": {"density_of_states": 2.5, "harmonic_mean": 1.7}}}, "notes_on_the_results": {"notes_with_values_in_HSE06_unless_they_name_another_method": ["This W_Hf–H_i(0) lies 0.21 eV above the lowest that was found at that charge, and so is metastable. The level between the two charges' lowest states is at 4.13 eV from the valence band's edge."]}, "run_times": ["HSE06 relaxation and search for lower electronic states in our DFT code, 4 runs (145 atoms): 37 to 79 s each on one H100.", "HSE06 in our DFT code: both charges' relaxations, the points of both curves, and the searches for lower electronic states (145 atoms): 261 s on one H100.", "HSE06 relaxation of the perfect supercell, and band edges in the primitive cell, in our DFT code (144 atoms): 24 s on one H200.", "HSE06 electron–phonon couplings with the band edges in our DFT code (145 atoms): 201 s on one H100.", "DD-r²SCAN in our DFT code: both charges' relaxations, the points of both curves, and the searches for lower electronic states (145 atoms): 321 s on one H100.", "DD-r²SCAN relaxation of the perfect supercell, and band edges in the primitive cell, in our DFT code (144 atoms): 24 s on one H200.", "HISS in our DFT code: both charges' relaxations, the points of both curves, and the searches for lower electronic states (145 atoms): 341 s on one H100.", "HISS relaxation of the perfect supercell, and band edges in the primitive cell, in our DFT code (144 atoms): 34 s on one H200.", "r²SCAN in our DFT code: both charges' relaxations, the points of both curves, and the searches for lower electronic states (145 atoms): 1,180 s on 32 vCPUs (Intel Xeon 6975P-C).", "r²SCAN relaxation of the perfect supercell, and band edges in the primitive cell, in our DFT code (144 atoms): 17 s on 32 vCPUs (AMD EPYC)."]}